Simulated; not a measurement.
{"formula": "Cs2Li2SiS4", "space_group": "P-1", "property": "relaxed structure and formation energy", "method": {"name": "r²SCAN+rVV10", "program": "dft"}, "notes": ["A learned potential took the relaxation's first steps, and DFT finished it. No distortion of lower symmetry was looked for, except any that an order of spins or orbitals brings, so the crystal may be unstable against one.", "The hull is built from a list of measured and predicted phases of these elements, in the same method. Most of those were relaxed by a learned potential and then loosely by DFT, which in a few left the potential's cell as it was.", "A label such as Cs1 counts that element's sites, in the structure's order.", "The formation energy is relative to bcc Cs, bcc Li, diamond Si and orthorhombic S₈.", "The gap in r²SCAN+rVV10 is typically 20 to 30% too narrow, by our tests."], "structure": {"cell": {"a": 6.771, "b": 6.811, "c": 10.488, "alpha": 86.65, "beta": 75.28, "gamma": 86.66}, "sites": [["Cs", "2i", 0.0143, 0.35, 0.2298], ["Cs", "2i", 0.2707, 0.2046, 0.5535], ["Li", "2i", 0.2195, 0.0673, 0.9156], ["Li", "2i", 0.4252, 0.6909, 0.9549], ["Si", "2i", 0.3612, 0.8181, 0.2282], ["S", "2i", 0.1347, 0.8481, 0.1139], ["S", "2i", 0.2367, 0.6996, 0.4179], ["S", "2i", 0.3888, 0.3674, 0.8796], ["S", "2i", 0.4932, 0.0935, 0.2352]], "relaxed_in": "r²SCAN+rVV10", "before_relaxation": {"source": "a guess, made by putting other elements into another crystal's structure, and relaxing or resizing it with learned potentials", "space_group": "P-1", "cell": {"a": 6.821, "b": 6.868, "c": 10.692, "alpha": 86.62, "beta": 75.94, "gamma": 86.86}, "sites": [["Cs", "2i", 0.0228, 0.3573, 0.2205], ["Cs", "2i", 0.277, 0.2095, 0.5498], ["Li", "2i", 0.2191, 0.0693, 0.9135], ["Li", "2i", 0.426, 0.6926, 0.9531], ["Si", "2i", 0.3609, 0.8182, 0.2252], ["S", "2i", 0.1385, 0.8515, 0.1096], ["S", "2i", 0.2356, 0.6981, 0.41], ["S", "2i", 0.3927, 0.3665, 0.88], ["S", "2i", 0.4941, 0.0906, 0.2349]]}}, "values": {"formation_energy_eV_per_atom": -1.419, "energy_above_hull_meV_per_atom": 16, "cohesive_energy_eV_per_atom": 3.86, "band_gap_eV": 3.68, "gap_is_direct": false, "least_direct_gap_eV": 3.76, "density_g_per_cm3": 3.1, "volume_Å3_per_atom": 25.92, "magnetic_order": "none", "dimensions_of_bonding": 3, "is_polar": false, "nearest_neighbours_Å": {"Si–S": 2.09, "Li–S": 2.37, "Cs–S": 3.4}, "neighbours": {"Cs1": "8 S at 3.60 to 4.01 Å, 4 Li at 3.80 to 3.97 Å and 1 Cs at 4.00 Å [1 more S at 4.29 Å]", "Cs2": "8 S at 3.40 to 3.94 Å, 1 Si at 3.78 Å and 1 Li at 3.79 Å", "Li1": "4 S at 2.37 to 2.52 Å [LiS₄, with angles of 91 to 130°]", "Li2": "4 S at 2.37 to 2.47 Å [LiS₄, with angles of 91 to 127°]", "Si": "4 S at 2.09 to 2.17 Å [SiS₄ tetrahedron, angles 105 to 112°]", "S1 and S3": "1 Si at 2.16 to 2.17 Å, 3 Li at 2.37 to 2.52 Å and 3 Cs at 3.60 to 3.94 Å", "S2": "1 Si at 2.09 Å and 6 Cs at 3.40 to 3.84 Å", "S4": "1 Si at 2.14 Å, 2 Li at 2.37 and 2.42 Å and 4 Cs at 3.41 to 4.01 Å"}, "shortest_distances_of_other_pairs_Å": {"Li–Li": 2.9, "Li–Si": 2.96}, "lowest_mixture_of_other_formulas": [{"formula": "Cs2SiS3", "space_group": "C2/m", "share_of_atoms": 0.667, "formation_energy_eV_per_atom": -1.355, "structure_is_from": "the Materials Project"}, {"formula": "Li2S", "space_group": "Fm-3m", "share_of_atoms": 0.333, "formation_energy_eV_per_atom": -1.511, "structure_is_from": "the Materials Project"}], "energy_above_that_mixture_meV_per_atom": -12}, "notes_on_the_results": {"notes": ["Through its 4 S, each Li shares edges with 2 Li and 1 Si, and corners with 3 Li (Li–S–Li 97 to 149°) and 2 Si. Through its 4 S, Si shares edges with 2 Li, and corners with 4 Li. That count leaves out Cs.", "The crystal lies 16 meV per atom above another structure of this formula, one from our own calculations in space group C2/c. That structure has a formation energy of −1.436 eV per atom and 26.3 Å³ per atom, and is listed with 18 atoms in its primitive cell. On its own mesh of k-points, that structure's gap is 3.8 eV in r²SCAN+rVV10.", "No moments survive from a start with parallel spins.", "The band gap is indirect, from the zone-boundary point k = (0, 0.5, 0) to Γ. The least direct gap lies at Γ. Here k is in the reciprocal axes of the conventional cell."], "on_the_method": {"known_error": "On compounds with a large volume per atom in our tests, it missed measured formation enthalpies by 0.06 eV per atom and volumes by 1.7% on average. Its competing phases and elements may have used any of our builds. Put on one zero, their energies agreed within 0.13 meV per atom in nine of ten, but about one magnetic run in fifty ended in another state."}}, "run_times": {"relaxation_and_ground_state": ["The learned potential PET-MAD, first guess at the structure, which DFT may not use (18 atoms): 13 s on 4 vCPUs (AMD EPYC).", "r²SCAN+rVV10 single point, 2 runs (18 atoms): 7 s (24 k-points, spin-polarised) and 7 s (90 k-points) on 16 vCPUs (AMD EPYC).", "r²SCAN+rVV10 relaxation (18 atoms, 24 k-points, 6 steps): 10 s on 16 vCPUs (AMD EPYC).", "r²SCAN+rVV10 single point with band energies, 2 runs (18 atoms, 24 k-points): 7 s (bands at 14 k-points) and 8 s (bands at 107 k-points) on 16 vCPUs.", "Together these used 11 vCPU-minutes."]}}